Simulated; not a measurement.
{"formula": "ScHfNi2Sn2", "space_group": "P3m1", "property": "Bader charges", "method": {"name": "r²SCAN, with Bader's analysis of the density", "program": "our DFT code", "known_error": "In our tests on over 100 crystals, our DFT code's and VASP's mean charges of an element differed by 0.01 e in the median, and by about 0.3 e at most, in perchlorates, where our DFT code's match a calculation with all the electrons."}, "notes": ["Sites are numbered by element in the order of the structure's list, and are given only where an element's atoms differ by 0.05 e or more.", "A Bader charge is not an oxidation state: in a salt it's usually smaller, and in an alloy it also counts how the atoms share the space.", "Our own script averages the atoms' charges, and gives any maximum of the density on a bond between two like atoms of a non-metal or metalloid to those atoms.", "Electrons between the atoms, as in an electride, count as an atom's unless the density has a maximum there.", "The values leave out spin–orbit coupling."], "values": {"mean_charges_e": {"Sc": 1.54, "Hf": 1.54, "Ni": -0.91, "Sn": -0.63}, "charges_of_unlike_sites_e": {"Ni1": -0.86, "Ni2": -0.96}, "mean_basin_volumes_Å3": {"Sc": 11.3, "Hf": 15.1, "Ni": 17.1, "Sn": 24.1}}, "structure": {"cell": {"a": 4.287, "c": 6.85}, "sites": [["Sc", "1a", 0, 0, 0], ["Hf", "1a", 0, 0, 0.4997], ["Ni", "1b", "1/3", "2/3", 0.1632], ["Ni", "1c", "2/3", "1/3", 0.6481], ["Sn", "1b", "1/3", "2/3", 0.7658], ["Sn", "1c", "2/3", "1/3", 0.2617]], "relaxed_in": "r²SCAN", "starting_structure": "a calculated one from the Open Quantum Materials Database"}, "ground_state": {"method": "r²SCAN", "program": "our DFT code", "energy_above_hull_meV_per_atom": 72, "magnetic_order": "none"}, "run_times": {"this_property": ["Our DFT code, r²SCAN single point with Bader charges (6 atoms, 972 k-points): 28 s on 4 vCPUs (AMD EPYC)."]}}